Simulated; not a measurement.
{"formula": "Sr2Pd6As", "space_group": "C2/m", "property": "orbital make-up of the electronic states", "method": {"name": "r²SCAN, with Löwdin's projections of the states", "program": "our DFT code", "known_error": "In our tests on 61 crystals, our DFT code and VASP agreed within 0.05 eV on a centre and 1 point on a share nine times in ten, but another choice of orbitals often changes a share by 10 to 60% of itself, and typically moves a centre by 0.1 eV, or by 0.3 for an early metal's d and 0.7 for a metal's p."}, "notes": ["Our DFT code projects the states on free atoms' orbitals, made orthogonal by Löwdin's method, and our own script averages over energy, so counts and shares are approximate.", "A shell's centre is the mean energy of the middle 80% of its filled states, over all its element's atoms, and its marks are the means around their 10% and 90% points. Its count includes its share of the bonds, so a formally empty shell has one too.", "Energies are from the Fermi level, and states are counted down to −12 eV, or −17 for As 4s and As 4p. A shell may have gaps between its marks, so its centre is a mean and needn't be a level. Weight in a distant band can pull a mark far out, and the centre too.", "Densities of states are of both spins, and are converged to about 5%, except beside narrow peaks and in dips. Those at the Fermi level are averaged over about 0.1 eV, so beside a steep edge they take in its tail.", "The rest of the states lies in shells that aren't named, such as most elements' outer s, or in no orbital, as between the atoms. Most metals' empty p shells aren't projected on, so their neighbours' counts and shares take in part of that weight.", "The empty d shell of Sr is projected on for the shares, and not for the counts.", "The d shell of Sr is wide enough to take in part of the neighbours' states, so its weight at the Fermi level can be too high."], "structure": {"cell": {"a": 10.106, "b": 5.761, "c": 6.129, "beta": 105.48}, "sites": [["Sr", "4i", 0.3637, 0, 0.1706], ["Pd", "4i", 0.1165, 0, 0.69], ["Pd", "8j", 0.1408, 0.254, 0.3125], ["As", "2a", 0, 0, 0]], "relaxed_in": "r²SCAN", "starting_structure": "a calculated one from the Alexandria database"}, "values": {"filled_shells": {"Pd 4d": {"electrons_per_atom": 9.4, "centre_eV": -2.75, "lower_mark_eV": -4.3, "upper_mark_eV": -1.3}, "As 4s": {"electrons_per_atom": 1.6, "centre_eV": -11.97, "lower_mark_eV": -12.3, "upper_mark_eV": -5.6}, "As 4p": {"electrons_per_atom": 3.6, "centre_eV": -4.44, "lower_mark_eV": -5.9, "upper_mark_eV": -0.9}}, "states_at_the_fermi_level_per_eV_per_atom": 0.51, "mean_states_per_eV_per_atom_in_ranges_from_the_fermi_level": {"−1.5 to 0 eV": 0.73, "−0.3 to 0 eV": 0.4, "0 to 0.3 eV": 0.53, "0 to 1.5 eV": 0.35}, "shares_at_the_fermi_level_percent": {"Pd 4d": 47, "As 4p": 18, "Sr 4d": 12, "As 4s": 2, "the rest": 21}, "states_at_the_fermi_level_per_eV_per_atom_of_its_element": {"Sr 4d": 0.28, "Pd 4d": 0.36, "As 4s": 0.081, "As 4p": 0.83}}, "ground_state": {"method": "r²SCAN", "program": "our DFT code", "energy_above_hull_meV_per_atom": 58, "magnetic_order": "none"}, "notes_on_the_results": {"notes": ["Within 1.5 eV of the Fermi level the density of states, per eV and atom and averaged over about 0.1 eV, is highest (1.50) at −1.45 eV. Within 1.5 eV of the Fermi level it is lowest (0.10) at +0.75 eV."]}, "run_times": {"this_property": ["Our DFT code, r²SCAN single point with density of states, 2 runs (9 atoms, 294 k-points, 2,156-point k-mesh for the density of states): 30 to 43 s each on 16 vCPUs (AMD EPYC).", "Of these, the runs added for the analysis of the shells (methods run: r²SCAN) used 11 vCPU-minutes.", "Of these, the runs added for the analysis of the Fermi level (methods run: r²SCAN) used 8.0 vCPU-minutes.", "A calculation may also rest on runs that weren't added for it."]}}